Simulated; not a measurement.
{"formula": "LiUCl6", "space_group": "C2", "property": "effective masses", "method": {"name": "r²SCAN+rVV10 without spin–orbit coupling or phonons, as the bare bands' conductivity masses, averaged over each edge's carriers at 300 K", "program": "The DFT code and BoltzTraP2 26.3.1"}, "notes": ["A carrier's mass is the harmonic mean over directions.", "The distance to the next band is the least at one k-point, among the states within 0.1 eV of the edge.", "A density-of-states mass is that of one band with both spins which would hold as many carriers.", "The moments are held in their order, which a real crystal may have lost at 300 K. Another order, even of nearly the same energy, can halve or double a heavy mass.", "Values are capped at 50 mₑ. A heavier mass is only rough, and the interpolation's noise can make it far too light.", "In reality an actinide's 5f bands are much changed by spin–orbit coupling and by correlation, which are left out, so the figures for any edge that is made of them are only a rough guide.", "Coordinates of k are in the reciprocal axes of the conventional cell.", "The remaining notes are on the crystal's structure and ground state.", "A partly filled 5f shell has several states in r²SCAN, and a calculation can end in one that is up to 0.1 eV per atom above the lowest, with another gap and another ranking of the magnetic orders. In our tests against measurement, r²SCAN bound uranium's fluorides and chlorides too strongly, by 0.06 to 0.24 eV per atom, and most at its highest valences.", "The ground state's moments on uranium are the spins alone, without the orbital moments that spin–orbit coupling brings. The real moments on uranium, and their order, may be quite different, or they may vanish.", "r²SCAN puts the filled 5f levels of uranium too high and the empty ones too low, so the real gap may be much wider than r²SCAN's, as it was by 1.5 to 2 eV in our tests of three dioxides.", "With spin–orbit coupling a gap in r²SCAN+rVV10 is usually too narrow, so it needn't be nearer the real one than the gap without.", "r²SCAN+rVV10 can choose the wrong magnetic order, or give one to a crystal that really has none."], "caution": "Some of these results are doubtful; see the notes after them.", "structure": {"cell": {"a": 6.381, "b": 10.94, "c": 6.388, "beta": 110.71}, "sites": [["Li", "2a", 0, 0, 0], ["U", "2b", 0, 0.1686, 0.5], ["Cl", "4c", 0.2358, 1.0041, 0.7562], ["Cl", "4c", 0.2457, 0.3296, 0.7503], ["Cl", "4c", 0.242, 0.1614, 0.261]], "relaxed_in": "r²SCAN+rVV10", "starting_structure": "a calculated one, made by putting other elements into a structure from the Materials Project or the Crystallography Open Database and relaxing it with the learned potential PET-OMat"}, "values": {"electron_mass_mₑ": 6.9, "electron_masses_by_direction_mₑ": {"at 8° from [101]": 3.2, "along b": 10, "at 8° from [10−1]": 45}, "electron_density_of_states_mass_mₑ": 6.0, "effective_density_of_conduction_states_at_300_K_per_cm3": 3.6e+20, "conduction_bottom_at": "zone-boundary point k = (0, 0, 0.5)", "distance_to_the_next_conduction_band_of_its_spin_eV": 0.03, "distance_to_the_conduction_bottom_of_the_other_spin_eV": 0.29, "hole_mass_mₑ": "over 50", "hole_masses_by_direction_mₑ": {"along b": "over 50", "along a": "over 50", "normal to the ab plane": "over 50"}, "hole_density_of_states_mass_mₑ": 28, "effective_density_of_valence_states_at_300_K_per_cm3": 3.6e+21, "valence_top_at": "zone-boundary point k = (0, 0, 0.5)", "distance_to_the_next_valence_band_of_its_spin_eV": 0.85, "distance_to_the_valence_top_of_the_other_spin_eV": 0.9}, "ground_state": {"method": "r²SCAN+rVV10", "program": "dft", "energy_above_hull_meV_per_atom": 10, "magnetic_order": "ferromagnetic", "kind_of_order_is_decided_in_this_method": false}, "notes_on_the_results": {"notes": ["Holes, whose edge lies at the zone-boundary point k = (0, 0, 0.5): 900 mₑ along b, 900 along a and 12000 normal to the ab plane, with a harmonic mean of 1300. Their density-of-states mass, that of one band with both spins which would hold as many carriers as all their valleys do, is 27.5 mₑ. At the edge's own wavevector, the next band of its spin lies 1.03 eV lower. Among the states within 0.1 eV of the edge, that vertical distance falls to about 0.85 eV. The other spin's edge lies about 0.90 eV lower.", "HSE06 puts the valence top at zone-boundary point k = (0, 1, 0), so the holes' masses may differ from these.", "The gap of these bands, 1.62 eV, is well under HSE06's, 3.52, so their edges may be other states than the real ones, or have other shapes.", "The remaining notes are on the crystal's structure and ground state.", "The crystal's relaxation moved far from the starting structure.", "The crystal's strongest bonds, judged by their lengths, formed chains before its relaxation, and now form a three-dimensional network.", "The crystal lies 10 meV per atom above another structure of this formula, one built by analogy with a form of BaUI₆, in space group C2/c.", "The magnetic order is undecided, since the lowest states are too close to rank with confidence.", "The gap depends on the order: in r²SCAN+rVV10 and on the same k-points, another state, with opposed spins and no net moment, has a gap that is 0.11 eV wider."], "on_the_method": {"known_error": "We have no test on magnets or on bands as narrow as its electrons' and holes', whose masses depend strongly on the functional, and whose real carriers often hop as small polarons."}}, "run_times": {"this_property": ["r²SCAN+rVV10 single point with band energies, 6 runs (8 atoms, 192 k-points, spin-polarised): from 11 s (bands at 84 k-points) to 46 s (bands at 293 k-points) on 16 vCPUs, summing to 3.0 min.", "BoltzTraP2, band interpolation and Boltzmann transport (8 atoms, 10 bands, 356 irreducible k-points): 8 s on 4 vCPUs (AMD EPYC).", "Together these used 48 vCPU-minutes."]}}